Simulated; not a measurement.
{"property": "XPS core-level shifts at a defect", "host": "zinc-blende GaAs", "formula": "GaAs", "space_group": "F-43m", "defect": "Ga on a site of As next to an interstitial Li", "symbol": "Ga_As–Li_i(-1)", "charge": -1, "series": ["Core-level shifts of Li in zinc-blende GaAs", "Core-level shifts of the host's atoms around an interstitial guest next to Ga on a site of As in zinc-blende GaAs"], "method": "Every value is calculated by DFT, and not measured, in the plane-wave PAW program VASP 6.6.1. The cell has 216 sites, on a lattice from r²SCAN in our DFT code, with one mean-value k-point, a cutoff of 410 eV, a finer grid for the density than usual and the PAW files As_GW, Ga_GW and Li_GW. The Ga that gets a hole has Ga_d_GW instead, whose d shell is in the valence, both with the hole and without, but not in the relaxation or the table of atoms. The start is the lowest state of this charge in an earlier search of many sites, shapes and spins, in r²SCAN and HSE06. Its relaxation is in the meta-GGA r²SCAN, as a closed shell. That state's bonds, charges and core levels are used to choose at most three atoms, within 5.5 Å of the defect. On that structure, r²SCAN, the screened hybrid HSE06 and the GGA PBEsol give each one's binding energy as the difference of two total energies (ΔSCF), without and with a whole core hole. Its electron leaves the cell, the valence electrons relax, and the atoms and the other core electrons are held. The hole has no spin, and there is no spin–orbit coupling. Such an energy holds a constant of the PAW file, so only its shift is given, from a reference in the same supercell. Our own code aligns each cell with the perfect one by its far atoms' core levels, and takes out the potential of a charged defect's images, as Kumagai and Oba's point charges (Phys. Rev. B 89, 195205) in the crystal's calculated static permittivity. Bader charges are from critic2, with the smooth valence density summed in the whole density's basins, so they can differ from all-electron ones. The warm-ups start from neutral atoms' density, which in a charged cell draws a harmless warning from VASP's mixer (BRMIX).", "definitions": "A positive shift is to a higher binding energy. It's that between two peaks of one sample, with one Fermi level, in the limit of few defects. A defect that moves the Fermi level also moves all the peaks together, which isn't counted. A charged defect's own potential is counted, with no screening by free carriers or by a nearby defect of the other sign. The initial-state part is from the Kohn–Sham core level in the ground state, and the screening part is the rest, which is negative where the electrons screen the hole better than at the reference. The final state is the one that an SCF with a closed shell reached, and there are no satellites, widths or intensities. Few atoms lie beside a dilute defect, so a shift doesn't show that its peak could be seen. A small v is a vacancy.", "lab_check": "This method missed its lab check, whose mark was a mean miss of 25%. On 36 shifts of a host's atom with one or two known bonds changed, r²SCAN's mean miss was 0.63 eV, or 56% of the measured shifts' mean size (59% in HSE06 and 52% in PBEsol). Of the 34 that were measured at 0.3 eV or more, it gave 33 the right sign and 1 almost no shift, but it gave the smaller shift of Si–H in silicon the wrong sign. All are lines of O, C, Si, Ge or As, so no metal's line was checked, and none was measured at a lone defect in a bulk crystal. They are of the same bond at a surface, at an interface or in a film, where its strain, screening and charge differ. Our shift was too large in 13 of the 14 where our defect was charged (mostly O–H), and too small in 15 of the 22 where it was neutral. On 6 shifts between two forms of a guest, mostly in heavily doped or implanted samples, r²SCAN's mean miss was 2.55 eV (89%), with every sign right. Most of that miss is from two shifts in SiO₂ between forms of opposite charge, which it made about 2.5 times too large.", "known_error": "In our tests in r²SCAN, a cell about twice as large moved 35 shifts at 16 charged defects by a mean 0.02 eV (1.5% of their mean size) and at most 0.08, and 12 shifts at 6 neutral ones by a mean 0.04 eV (6%) and at most 0.15, at a deep defect in silicon. A cutoff of 600 eV with harder PAW files for the light elements moved 20 shifts by a mean 0.01 eV (0.7%). Like atoms' core levels in the perfect cells differ by up to 0.04 eV, and mostly by under 0.01, so a shift of under 0.1 eV means little. Searching 61 defects again, with three times the random moves, found a lower state at 7 of their 183 stable charges (4%).", "notes": ["With one k-point, atoms that should be alike beside a deep defect in silicon can differ in their places and shifts, and the most shifted of them is the one given. This host's narrow gap probably gives it the same error.", "This PAW file for As freezes the shallow 3d shell that holds the hole, which can put its shifts off, above all beside O or F. "], "lines": [{"line": "Li 1s", "atom": "Li2", "which": "the defect's own Li", "neighbours_in_r²SCAN": "7 Ga at 2.43 to 2.94 Å and 3 As at 2.56 Å", "Bader_charge_in_r²SCAN_e": 0.84, "against": "the line of Li_Ga(-2) in the same crystal", "note": "With the hole in the reference the far atoms feel only part of the charge that they do of a hole in the perfect crystal (70% in PBEsol). So some charge may have fallen towards that hole, or another final state may lie close by, and this shift is less sure.", "shift_eV": {"r²SCAN": 2.16, "HSE06": 2.21, "PBEsol": 1.94}, "agreement_between_methods": "The three methods agree on the sign. They span 0.27 eV, or 13% of their mean size.", "parts_in_r²SCAN_eV": {"initial_state": 2.11, "screening": 0.05}, "alignment_and_images_included_in_r²SCAN_eV": 0.21, "reference_sites_in_r²SCAN": [{"neighbours": "4 As at 2.42 Å", "Bader_charge_e": 0.81}]}, {"line": "Ga 2p", "atom": "Ga1", "which": "part of the defect itself, on no site of Ga's own or sharing one", "neighbours_in_r²SCAN": "4 Ga at 2.34 to 2.41 Å and 1 Li at 2.43 Å", "Bader_charge_in_r²SCAN_e": -0.19, "against": "the line of Ga in the perfect crystal", "shift_eV": {"r²SCAN": -1.81, "HSE06": -1.86, "PBEsol": -1.59}, "agreement_between_methods": "The three methods agree on the sign. They span 0.27 eV, or 15% of their mean size.", "parts_in_r²SCAN_eV": {"initial_state": -1.42, "screening": -0.39}, "alignment_and_images_included_in_r²SCAN_eV": -0.16, "reference_sites_in_r²SCAN": [{"neighbours": "4 As at 2.45 Å", "Bader_charge_e": 0.67}]}, {"line": "As 3d", "atom": "As7", "which": "the As whose bonds the defect changes most, or one of several such, which is on or near a site of its own, 2.6 Å from the nearest part of the defect", "neighbours_in_r²SCAN": "4 Ga at 2.45 to 2.54 Å and 1 Li at 2.56 Å", "Bader_charge_in_r²SCAN_e": -0.8, "against": "the line of As in the perfect crystal", "shift_eV": {"r²SCAN": -0.24, "HSE06": -0.24, "PBEsol": -0.22}, "agreement_between_methods": "The three methods agree on the sign. They span 0.02 eV, or 9% of their mean size.", "parts_in_r²SCAN_eV": {"initial_state": -0.2, "screening": -0.04}, "alignment_and_images_included_in_r²SCAN_eV": -0.16, "reference_sites_in_r²SCAN": [{"neighbours": "4 Ga at 2.45 Å", "Bader_charge_e": -0.67}]}], "structure_in_r²SCAN": {"shape": "One Ga lies on a 4-fold site of As, with 4 Ga at 2.34 to 2.41 Å and 1 Li at 2.43 Å. One Li lies between the sites, with 7 Ga at 2.43 to 2.94 Å and 3 As at 2.56 Å. Those two atoms are 2.43 Å apart.", "largest_force_eV_per_Å": 0.02, "triplet_above_the_closed_shell_at_this_structure_and_k_point_eV": 1.35, "references": {"Li_Ga(-2)": "One Li lies on a 4-fold site of Ga, with 4 As at 2.42 Å."}, "primitive_cell_Å": ["2.8340 -2.8341 0.0000", "-2.8340 0.0000 -2.8340", "2.8340 2.8341 0.0000"], "supercell_matrix": [[3, 6, 3], [3, 0, 3], [3, 0, -3]], "nearest_image_Å": 17}, "run_times": ["r²SCAN relaxation in VASP, with core levels and a triplet's single point, 2 runs (216 to 217 atoms): 1,471 to 2,295 s each on 16 vCPUs (AMD EPYC).", "r²SCAN relaxation of the perfect cell in VASP, with core levels (216 atoms): 655 s on 16 vCPUs (AMD EPYC).", "r²SCAN single point in VASP, and its Bader charges in critic2, 3 runs (216 to 217 atoms): 976 to 1,064 s each on 16 vCPUs (AMD EPYC, Intel Xeon).", "r²SCAN single points without a core hole and with each, in VASP, from a semilocal warm-up, 5 runs (216 to 217 atoms): 730 to 1,944 s each on 16 vCPUs (AMD EPYC, Intel Xeon).", "HSE06 single point without a core hole, in VASP, from a semilocal warm-up, 5 runs (216 to 217 atoms): 1,531 to 2,787 s each on 16 vCPUs (AMD EPYC, Intel Xeon).", "HSE06 single point with a core hole, in VASP, from a semilocal warm-up, 6 runs (216 to 217 atoms): 1,499 to 3,357 s each on 16 vCPUs (AMD EPYC, Intel Xeon).", "PBEsol single points without a core hole and with each, in VASP, from a semilocal warm-up, 5 runs (216 to 217 atoms): 379 to 678 s each on 16 vCPUs (AMD EPYC, Intel Xeon).", "PBEsol single point without a core hole, in VASP, from a semilocal warm-up (216 atoms): 140 s on 16 vCPUs (Intel Xeon)."]}